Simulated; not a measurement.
{"formula": "C12H12CdN12", "space_group": "P-1", "property": "Seebeck coefficient against doping and temperature", "of": {"carriers": "holes"}, "method": {"name": "Boltzmann equation at a constant relaxation time, on HSE06's bands with spin–orbit coupling, as our own script fitted them to its levels and r²SCAN's", "program": "The DFT code and BoltzTraP2 26.3.1", "known_error": "In our only tests with gaps over 1 eV in r²SCAN, on three oxides and TiCoSb, whose gaps reach 2.2 eV, it fell short of all 14 measured coefficients, typically by a third. Our checks add no k-points between the lines that a note describes, so a value can occasionally be off by several times what they show, above all where many bands cross near an edge, as in a supercell."}, "notes": ["Each mass is that of one parabolic band with as many holes and the same conductivity or Seebeck coefficient.", "While one sign of carrier conducts, the coefficient depends on how the relaxation time changes with energy, and not on its length. The second set of values has scattering in proportion to the density of states, which in doped crystals missed measurements by more, nearly always falling short, and sometimes had the wrong sign.", "Doping only moves the Fermi level in the static crystal's bands, which is crude at 10²¹ per cm³. Phonon drag and polarons are left out, and whether the crystal can be so doped or so heated isn't calculated.", "The remaining notes are on the crystal's structure and ground state.", "The gap in r²SCAN+rVV10 is typically 20 to 30% too narrow, by our tests."], "caution": "Some of these results are doubtful; see the notes after them.", "values": {"net_doping_per_cm3": [1e+18, 1e+19, 1e+20, 1e+21], "seebeck_coefficient_microvolt_per_K": {"300 K": [746, 547, 348, 148], "600 K": [817, 618, 420, 226], "900 K": [839, 640, 442, 242]}, "seebeck_coefficient_with_scattering_by_density_of_states_microvolt_per_K": {"300 K": [770, 572, 375, 196], "600 K": [878, 680, 482, 287], "900 K": [879, 681, 482, 278]}, "seebeck_coefficient_by_axis_microvolt_per_K": {"best conducting": {"300 K": [748, 550, 351, 151], "600 K": [822, 623, 425, 231], "900 K": [842, 644, 445, 245]}, "second": {"300 K": [713, 514, 316, 134], "600 K": [813, 615, 417, 222], "900 K": [838, 640, 441, 241]}, "third": {"300 K": [760, 562, 362, 131], "600 K": [735, 536, 336, 121], "900 K": [745, 546, 347, 138]}}, "conductivity_over_relaxation_time_1e18_per_ohm_m_s": {"300 K": [0.0013, 0.013, 0.12, 1.0], "600 K": [0.00096, 0.0096, 0.095, 0.9], "900 K": [0.00093, 0.0093, 0.092, 0.91]}, "conductivity_over_relaxation_time_by_axis_1e18_per_ohm_m_s": {"best conducting": {"300 K": [0.0032, 0.032, 0.32, 2.7], "600 K": [0.0025, 0.025, 0.25, 2.4], "900 K": [0.0025, 0.025, 0.25, 2.5]}, "second": {"300 K": [0.00035, 0.0035, 0.034, 0.26], "600 K": [0.00023, 0.0023, 0.023, 0.22], "900 K": [0.00022, 0.0022, 0.022, 0.21]}, "third": {"300 K": [0.00024, 0.0024, 0.023, 0.2], "600 K": [0.00014, 0.0014, 0.013, 0.11], "900 K": [8.6e-05, 0.00086, 0.0085, 0.069]}}, "fermi_level_below_the_valence_band_top_eV": {"300 K": [-0.18, -0.12, -0.06, 0.0], "600 K": [-0.4, -0.28, -0.16, -0.03], "900 K": [-0.63, -0.45, -0.27, -0.08]}, "conductivity_mass_in_electron_masses": {"300 K": [22, 22, 23, 27], "600 K": [29, 29, 30, 31], "900 K": [30, 30, 31, 31]}, "seebeck_mass_in_electron_masses": {"300 K": [7.0, 7.0, 6.9, 6.0], "600 K": [6.1, 6.1, 6.1, 6.0], "900 K": [4.8, 4.8, 4.8, 4.6]}, "highest_power_factor_over_relaxation_time_1e10_W_per_m_K2_s": {"300 K": 2.5, "600 K": 4.6, "900 K": 5.3}, "doping_at_that_power_factor_per_cm3": {"300 K": 6e+20, "600 K": 1e+21, "900 K": 1e+21}, "seebeck_coefficient_at_that_power_factor_microvolt_per_K": {"300 K": 195, "600 K": 226, "900 K": 242}, "gap_of_these_bands_eV": 5.71}, "structure": {"cell": {"a": 6.346, "b": 7.591, "c": 9.673, "alpha": 104.85, "beta": 96.82, "gamma": 112.52}, "sites": [["Cd", "1a", 0, 0, 0], ["C", "2i", 0.0894, 0.9549, 0.6599], ["C", "2i", 0.2603, 0.7325, 0.141], ["C", "2i", 0.2631, 0.8249, 0.7725], ["C", "2i", 0.3451, 0.4634, 0.1319], ["C", "2i", 0.4006, 0.5253, 0.5219], ["C", "2i", 0.4911, 0.7524, 0.5893], ["N", "2i", 0.1165, 0.9112, 0.7866], ["N", "2i", 0.1872, 0.836, 0.1018], ["N", "2i", 0.2082, 0.8986, 0.5689], ["N", "2i", 0.3521, 0.3076, 0.0841], ["N", "2i", 0.3186, 0.8164, 0.643], ["N", "2i", 0.3483, 0.6341, 0.2], ["H", "2i", 0.0172, 0.9699, 0.3645], ["H", "2i", 0.2549, 0.4684, 0.4252], ["H", "2i", 0.3357, 0.7742, 0.8527], ["H", "2i", 0.3327, 0.4517, 0.6012], ["H", "2i", 0.3612, 0.1899, 0.3159], ["H", "2i", 0.4522, 0.172, 0.4903]], "relaxed_in": "r²SCAN+rVV10", "starting_structure": "a measured one from the Crystallography Open Database"}, "ground_state": {"method": "r²SCAN+rVV10", "program": "dft", "energy_above_hull_meV_per_atom": 231, "magnetic_order": "none"}, "notes_on_the_results": {"notes": ["The holes are so heavy that they may hop rather than move in bands, which the calculation assumes.", "The bands are r²SCAN's, corrected by a fit to HSE06's own levels at 40 k-points. Near the edges the fit misses a point that is left out of it by about 3 meV, on average.", "The bands have a gap of 5.71 eV.", "Within 0.3 eV of their top, the valence bands have maxima at the zone-boundary point k = (0, 0.5, −0.5) (one valley). Here k is in the reciprocal axes of the conventional cell. Valleys with a barrier of under 15 meV between them count as one. Where two bands cross, the interpolation can make the crossing look like a valley.", "The sums count the calculated bands' states within 1.2 eV of the band edges, with BoltzTraP2's limit on the Fermi function's argument (fd._FD_XMAX) set to 60. For the second set, our script finds the mean squared velocity at each energy in bins of 0.005 meV, on up to eight randomly shifted k-meshes.", "BoltzTraP2 interpolated the bands from 418 k-points that symmetry leaves distinct, and misses further points near the edges by about 1 meV. The crystal's lattice planes lie up to 9.1 Å apart, so each k-point near a band edge was put on a line of 16 across the zone, at right angles to those planes. As a check, the sums were repeated with lines of half as many, and with a Fourier series that is smoother from one line to the next, each time with other random shifts. That changes the given tables of Seebeck coefficients and conductivities by 2% or less, with a coefficient's size taken as at least 86 μV/K and at most 500.", "The values without an axis are for grains of all orientations side by side. In so low a symmetry the axes are the conductivity's principal ones, which are found anew at each doping and temperature. It can conduct under 5% as well along the third as it does at best, so the coefficient there is of little use.", "The highest power factor is sought among the dopings of 10¹⁷ to 10²¹ per cm³ that give the coefficient the carriers' own sign, and leave the Fermi level within 0.5 eV of the gap. At 600 and 900 K it is still rising at one of those limits.", "The remaining notes are on the crystal's structure and ground state.", "Its volume ends 6% smaller than in the measured structure from which it began. The calculation leaves out thermal and zero-point expansion."]}, "run_times": {"this_property": ["r²SCAN single point, 2 runs (37 atoms): 9 s (36 k-points) and 19 s (120 k-points) on 16 vCPUs (AMD EPYC).", "r²SCAN single point with band energies, 2 runs (37 atoms, 36 k-points): 12 s (bands at 52 k-points) and 20 s (bands at 103 k-points) on 16 vCPUs (AMD EPYC).", "r²SCAN+SOC single point with band energies, 4 runs (37 atoms, 36 k-points): from 23 s (bands at 10 k-points) to 79 s (bands at 62 k-points) on 16 vCPUs (AMD EPYC), summing to 3.2 min.", "Gaussian-process model of a hybrid's correction to the bands, 3 runs: 1 s each on 4 vCPUs (Intel Xeon), summing to 3 s.", "HSE06+SOC single point with band energies, 3 runs (37 atoms, 18 k-points, light settings): from 68 s (bands at 9 k-points) to 1.7 min (bands at 12 k-points) on 32 vCPUs (AMD EPYC), summing to 4.4 min.", "r²SCAN+SOC single point with band energies, 4 runs (37 atoms, 36 k-points, bands at 79 k-points): 71 s to 4.1 min each on 16 vCPUs (Intel Xeon), summing to 9.9 min.", "BoltzTraP2, band interpolation and Boltzmann transport, 3 runs (37 atoms, 13 bands): from 16 s (210 irreducible k-points) to 20 s (418 irreducible k-points) on 4 vCPUs (AMD EPYC), summing to 54 s.", "BoltzTraP2, band interpolation and search for valleys (37 atoms, 13 bands, 108 irreducible k-points): 2 s on 4 vCPUs (AMD EPYC).", "Together these used 6.2 vCPU-hours."]}}